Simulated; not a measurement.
{"formula": "Na3Li3CoF8", "space_group": "C2/m", "property": "effective masses", "method": {"name": "r²SCAN+U without spin–orbit coupling or phonons, as the bare bands' conductivity masses, averaged over each edge's carriers at 300 K", "program": "The DFT code and BoltzTraP2 26.3.1"}, "notes": ["A carrier's mass is the harmonic mean over directions.", "The distance to the next band is the least at one k-point, among the states within 0.1 eV of the edge.", "The moments are held in their order, which a real crystal may have lost at 300 K. Another order, even of nearly the same energy, can halve or double a heavy mass.", "Values are capped at 50 mₑ. A heavier mass is only rough, and the interpolation's noise can make it far too light.", "These masses can depend strongly on the U, and with the same U two codes differed by a quarter in one of our tests. Real carriers in such a crystal may hop as small polarons, which are left out.", "The remaining notes are on the crystal's structure and ground state.", "In our tests on five chlorides and bromides, the gap in r²SCAN with a U was up to 1.5 eV too narrow. We have tested no fluoride, whose gap may be several eV too narrow.", "r²SCAN+U can choose the wrong magnetic order, or give one to a crystal that really has none.", "With a U, an order of the d orbitals can distort a crystal far more than it really does."], "caution": "Some of these results are doubtful; see the notes after them.", "values": {"electron_mass_mₑ": "over 50", "electron_masses_by_direction_mₑ": {"along b": "over 50", "along c": "over 50", "normal to the bc plane": "over 50"}, "electron_density_of_states_mass_mₑ": 32, "effective_density_of_conduction_states_at_300_K_per_cm3": 4.6e+21, "distance_to_the_next_conduction_band_of_its_spin_eV": 1.23, "hole_mass_mₑ": "over 50", "hole_masses_by_direction_mₑ": {"along b": "over 50", "along c": "over 50", "normal to the bc plane": "over 50"}, "hole_density_of_states_mass_mₑ": 31, "effective_density_of_valence_states_at_300_K_per_cm3": 4.3e+21, "distance_to_the_next_valence_band_of_its_spin_eV": 0.04}, "structure": {"cell": {"a": 10.413, "b": 6.029, "c": 6.235, "beta": 123.63}, "sites": [["Na", "2a", 0, 0, 0], ["Na", "4e", 0.25, 0.25, 0], ["Li", "2d", 0, 0.5, 0.5], ["Li", "4f", 0.25, 0.25, 0.5], ["Co", "2c", 0, 0, 0.5], ["F", "4i", 0.2334, 0, 0.7141], ["F", "4i", 0.2587, 0, 0.2781], ["F", "8j", 0.0097, 0.2446, 0.2865]], "relaxed_in": "r²SCAN+U (U = 2.3 eV on Co)", "starting_structure": "a calculated one from the Alexandria database"}, "ground_state": {"method": "r²SCAN+U", "program": "dft", "energy_above_hull_meV_per_atom": 50, "magnetic_order": "antiferromagnetic", "kind_of_order_is_decided_in_this_method": false}, "notes_on_the_results": {"notes": ["Electrons: 350 mₑ along b, 1900 along c and over 100000 normal to the bc plane, with a harmonic mean of 890. Their density-of-states mass, with all bands and valleys, is 32.4 mₑ. At the edge's own wavevector, the next band of its spin lies 1.35 eV higher. Among the states within 0.1 eV of the edge, that vertical distance falls to about 1.23 eV.", "Holes: 92 mₑ along b, 2800 along c and 27000 normal to the bc plane, with a harmonic mean of 270. Their density-of-states mass, with all bands and valleys, is 31.1 mₑ. At the edge's own wavevector, the next band of its spin lies 0.11 eV lower. Among the states within 0.1 eV of the edge, that vertical distance falls to about 0.04 eV.", "The magnetic cell is twice as large as the crystal's primitive cell. That folds the bands, so the next band can be the same one, brought from another wavevector.", "The remaining notes are on the crystal's structure and ground state.", "The crystal's structure is within 0.1 Å of space group R-3m.", "The crystal's relaxation began in space group R-3m with 15 atoms in the primitive cell, and didn't keep that symmetry.", "The magnetic order is undecided, since the lowest states are too close to rank with confidence."], "on_the_method": {"known_error": "We have no test on magnets or on bands as narrow as its electrons' and holes', whose masses depend strongly on the functional and the U, and whose real carriers often hop as small polarons."}}, "run_times": {"this_property": ["r²SCAN+U single point with band energies, 5 runs (30 atoms, 108 k-points, spin-polarised): from 8 s (bands at 2 k-points) to 2.2 min (bands at 320 k-points) on 16 vCPUs, summing to 4.9 min.", "BoltzTraP2, band interpolation and Boltzmann transport (30 atoms, 6 bands, 53 irreducible k-points): 4 s on 4 vCPUs (AMD EPYC).", "Together these used 79 vCPU-minutes."]}}